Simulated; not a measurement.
{"formula": "ZnGeAs2", "space_group": "I-42d", "property": "an insulator's quasiparticle gap, as photoemission measures it", "method": {"name": "G₀W₀, starting from the crystal as relaxed in r²SCAN", "program": "dft", "settings": {"start": "r²SCAN"}, "as_run": ["G₀W₀ from r²SCAN, by the DFT code, on the structure that r²SCAN relaxed in the DFT code, with the screening's full dependence on frequency and without spin–orbit coupling or phonons."], "by_quantity": ["band gap, least direct gap: G₀W₀ from r²SCAN"], "in_general": "One step of many-body perturbation theory corrects a starting functional's band edges for screened exchange and correlation. Excitons, phonons and spin–orbit coupling, which usually lower absorption edges, are left out. Started from r²SCAN it averaged 0.1 eV above 24 simple solids' measured gaps, and started from HSE06 0.3, scattering by 0.2. From r²SCAN, shallow filled d levels left gaps too narrow, by 1.4 eV in CuCl and 0.5 in ZnO, probably partly because our basis is incomplete. The DFT code calculates the quasiparticle levels. Our own scripts extrapolate them in plane waves and k-points, interpolate the corrections onto the crystal's denser bands, and for heavy atoms may estimate spin–orbit coupling from its effect in r²SCAN."}, "notes": ["G₀W₀ from r²SCAN, by the DFT code, on the structure that r²SCAN relaxed in the DFT code, with the screening's full dependence on frequency and without spin–orbit coupling or phonons."], "values": {"band_gap_by_G₀W₀_from_r²SCAN_in_eV": 1.02, "least_direct_gap_by_G₀W₀_from_r²SCAN_in_eV": 1.02, "excess_of_the_least_direct_gap_over_the_band_gap_by_G₀W₀_from_r²SCAN_in_eV": 0}, "structure": {"cell": {"a": 5.672, "c": 11.203}, "sites": [["Zn", "4a", 0, 0, 0], ["Ge", "4b", 0, 0, 0.5], ["As", "8d", 0.2509, 0.25, 0.125]], "relaxed_in": "r²SCAN", "starting_structure": "a measured one from the Crystallography Open Database"}, "notes_on_the_results": {"notes": ["Band gap by G₀W₀: 1.02 eV, direct, at Γ.", "In r²SCAN, G₀W₀'s two edge states lie 0.60 eV apart. With bare exact exchange in place of r²SCAN's exchange and correlation they would lie 5.8 eV apart, so screening takes back 4.7 eV. The quasiparticles' weights Z are 0.75 at the top and 0.76 at the bottom.", "Convergence: 75 k-points, with the screening and the empty bands cut off at 100 eV, give an unconverged 1.13 eV. Extrapolating the mesh, from 32 and 75 points, changes that by +0.05 eV. Extrapolating the basis, by runs with harder PAW files and cutoffs of up to 260 eV on a coarser mesh, and by a remainder that is fitted to higher cutoffs in small cells, changes it by −0.15 eV. The numerical error is about ±0.07 eV, mostly from the basis.", "Spin–orbit coupling narrows r²SCAN's gap by 0.07 eV, and with its effect on each edge G₀W₀ would give about 0.95 eV."], "on_the_method": {"caveats": ["The numerical error is about ±0.07 eV, mostly from the basis."], "uncertainty_of_the_calculation": {"band gap": "0.07 eV"}}}, "run_times": {"this_calculation": ["G₀W₀@r²SCAN quasiparticle energies with their ground state, 5 runs (8 atoms): from 27 s (4 k-points, 465 bands, 100 eV screening cutoff) to 19 min (4 k-points, 1,780 bands, 260 eV screening cutoff) on 4 vCPUs (Intel Xeon), summing to 34 min.", "G₀W₀@r²SCAN quasiparticle energies with their ground state (8 atoms, 75 k-points, 465 bands, 100 eV screening cutoff): 17 min on 16 vCPUs (Intel Xeon).", "r²SCAN single point with band energies, 2 runs (8 atoms, 147 k-points): 10 s (bands at 1 k-point) and 25 s (bands at 11 k-points) on 4 vCPUs (Intel Xeon).", "r²SCAN+SOC single point with band energies (8 atoms, 75 k-points, with a search for the band edges over many further k-points): 38 s on 16 vCPUs (Intel Xeon).", "Together these used 7.0 vCPU-hours."]}}